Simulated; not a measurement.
{"formula": "Ag5Au5In", "space_group": "P-1", "property": "Mössbauer parameters", "of": {"nucleus": "197Au"}, "method": {"name": "r²SCAN", "program": "dft", "known_error": "Those of linear gold(I) were 11 to 38% too small, and those of square-planar gold(III) up to 1.9 mm/s off, most of all where the measured one is near zero."}, "notes": ["Spin–orbit coupling is left out, which can move the gradients at and beside Au and In. In our tests it moved some heavy elements' by next to nothing, and Bi's in Bi₂Se₃ by over half."], "values": {"sites": {"Au1": {"isomer_shift_mm_per_s": null, "quadrupole_splitting_mm_per_s": -2.04, "Vzz_1e21_V_per_m2": -18.3, "asymmetry": 0.55, "Vzz_axis": "towards a neighbouring Au"}, "Au2": {"isomer_shift_mm_per_s": null, "quadrupole_splitting_mm_per_s": -1.51, "Vzz_1e21_V_per_m2": -14.0, "asymmetry": 0.33, "Vzz_axis": "at 53° to its shortest bond (to In)"}, "Au3": {"isomer_shift_mm_per_s": null, "quadrupole_splitting_mm_per_s": -1.5, "Vzz_1e21_V_per_m2": -14.1, "asymmetry": 0.14, "Vzz_axis": "at 32° to its shortest bond (to Au)"}}}, "structure": {"cell": {"a": 5.356, "b": 5.502, "c": 7.103, "alpha": 99.77, "beta": 97.85, "gamma": 95.8}, "sites": [["Ag", "1a", 0, 0, 0], ["Ag", "2i", 0.0363, 0.7165, 0.6361], ["Ag", "2i", 0.4892, 0.7474, 0.8937], ["Au", "1h", 0.5, 0.5, 0.5], ["Au", "2i", 0.2409, 0.2388, 0.7287], ["Au", "2i", 0.299, 0.9093, 0.3424], ["In", "1c", 0, 0.5, 0]], "relaxed_in": "r²SCAN", "starting_structure": "a calculated one from the Alexandria database"}, "ground_state": {"method": "r²SCAN", "program": "dft", "energy_above_hull_meV_per_atom": 82, "magnetic_order": "none"}, "notes_on_the_results": {"notes": ["The parameters are for atoms at rest. Velocities are for the γ ray of 77.3 keV. The splitting has the sign of eQVzz, for the ground level's tabulated quadrupole moment Q of +547 mb (Stone, IAEA, INDC(NDS)-0833, 2021). A site's number counts its element's sites in the structure's order.", "At Au1 the isomer shift comes out as +0.76 mm/s.", "At Au2 the isomer shift comes out as +1.13 mm/s.", "At Au3 the isomer shift comes out as +0.71 mm/s.", "By Löwdin's projections in the DFT code, Au1's d orbitals hold 9.80 electrons, and dxy + dx²−y² − (dxz + dyz)/2 − dz² is +0.04, with z along the axis of Vzz; Au2's d orbitals hold 9.76 electrons, and dxy + dx²−y² − (dxz + dyz)/2 − dz² is +0.02, with z along the axis of Vzz; Au3's d orbitals hold 9.79 electrons, and dxy + dx²−y² − (dxz + dyz)/2 − dz² is +0.02, with z along the axis of Vzz. These counts move charge from anions to cations, so they compare only between sites with like neighbours, and to about 0.03 electron. A positive imbalance makes Vzz more positive, but uneven p orbitals, which aren't counted, often outweigh it.", "The isomer shift is against a source in Pt, from the density at the nucleus by a straight line that is fitted to the measured shifts of 12 sites. It misses those by nearly a fifth of their range, so the shift isn't given as a value."]}, "run_times": {"this_property": ["r²SCAN single point with electric field gradients (11 atoms, 1,008 k-points): 60 s on 16 vCPUs (Intel Xeon).", "r²SCAN single point with electric field gradients on a coarser k-mesh as a check (11 atoms, 486 k-points): 47 s on 16 vCPUs (Intel Xeon).", "r²SCAN single point (11 atoms, 480 k-points): 70 s on 16 vCPUs (Intel Xeon).", "Together these used 47 vCPU-minutes."]}}